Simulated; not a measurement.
{"formula": "KSi2P3", "space_group": "C2/c", "property": "relaxed structure and ground state", "method": {"name": "rev-vdW-DF2", "program": "VASP 6.6.1", "in_general": "The crystal is relaxed with density functional theory in VASP, a plane-wave PAW code, using rev-vdW-DF2, a nonlocal van der Waals functional, with spin. DFT starts from a learned potential's guess (PET-MAD or PET-OMat) where that lies near the starting structure, and from the starting structure too where the guess goes far. A few collinear magnetic orders are tried wherever a moment survives, and the relaxation keeps the starting symmetry unless such an order lowers it. All this is at 0 K, for perfectly ordered crystals, without zero-point energy, spin–orbit coupling or a Hubbard U. VASP gives the energies, forces and stresses, and our own optimiser moves the atoms and the cell, with the stress corrected for the finite cutoff."}, "values": {"volume_Å3_per_atom": 22.46, "density_g_per_cm3": 2.32, "formation_energy_eV_per_atom": -0.376, "band_gap_eV": 1.02, "least_direct_gap_eV": 1.12, "magnetic_order": "none"}, "structure": {"cell": {"a": 10.159, "b": 10.158, "c": 21.05, "beta": 96.93}, "sites": [["K", "8f", 0.0791, 0.1878, 0.0676], ["K", "8f", 0.1703, 0.4372, 0.4322], ["Si", "4e", 0, 0.0612, 0.25], ["Si", "4e", 0, 0.5639, 0.25], ["Si", "8f", 0.0312, 0.1875, 0.8746], ["Si", "8f", 0.2189, 0.4376, 0.6256], ["Si", "8f", 0.2487, 0.1875, 0.75], ["P", "8f", 0.078, 0.3127, 0.5618], ["P", "8f", 0.0998, 0.4289, 0.1835], ["P", "8f", 0.117, 0.0537, 0.6829], ["P", "8f", 0.133, 0.196, 0.3165], ["P", "8f", 0.1506, 0.3213, 0.8171], ["P", "8f", 0.1722, 0.0625, 0.9383]], "relaxed_in": "rev-vdW-DF2", "starting_structure": "a measured one from the Crystallography Open Database", "before_relaxation": {"space_group": "C2/c", "cell": {"a": 10.133, "b": 10.138, "c": 21.118, "beta": 96.88}, "sites": [["K", "8f", 0.079, 0.1879, 0.067], ["K", "8f", 0.1706, 0.4373, 0.433], ["Si", "4e", 0, 0.061, 0.25], ["Si", "4e", 0, 0.564, 0.25], ["Si", "8f", 0.031, 0.1875, 0.8736], ["Si", "8f", 0.2192, 0.4375, 0.6266], ["Si", "8f", 0.2484, 0.1877, 0.75], ["P", "8f", 0.0787, 0.3125, 0.5639], ["P", "8f", 0.1013, 0.4301, 0.1847], ["P", "8f", 0.1156, 0.0556, 0.6838], ["P", "8f", 0.134, 0.1953, 0.3153], ["P", "8f", 0.1488, 0.3195, 0.8164], ["P", "8f", 0.1718, 0.0623, 0.9361]]}}, "measured": ["Measured at an unlisted temperature: a = 10.133 Å, b = 10.138 Å, c = 21.118 Å and β = 96.88° (Feng et al., Journal of Solid State Chemistry, 2013; COD 1562574). The relaxed volume is 0.1% larger. In the measured cell, the relaxed fractional coordinates put every atom within 0.05 Å of its measured place."], "notes_on_the_results": {"notes": ["Relaxed KSi₂P₃: space group C2/c, 48 atoms in the primitive cell, 22.46 Å³ per atom, 2.32 g/cm³", "Neighbours: K1 and K2 have 8 P at 3.24 to 3.59 Å and 2 K at 3.58 to 3.60 Å. Si1, Si2 and Si5 have 4 P at 2.28 Å [SiP₄ tetrahedron, angles 104 to 118°]. Si3 and Si4 have 4 P at 2.24 to 2.27 Å [SiP₄ tetrahedron, angles 107 to 116°]. P1 and P6 have 2 Si at 2.24 Å (107° apart) and 4 K at 3.24 to 3.59 Å. P2, P3, P4 and P5 have 3 Si at 2.27 to 2.28 Å and 2 K at 3.44 to 3.45 Å. The shortest Si–Si distance is 3.57 Å.", "Formation energy: −0.376 eV per atom, from bcc K (space group Im-3m), Si (space group Fd-3m) and black P (space group Cmce; measured enthalpies usually start from red P or else from white P, which lies higher).", "Magnetism: no moments survive from a start with parallel spins.", "Band gap (rev-vdW-DF2): 1.02 eV, indirect, from a point near k = (0.3, 0.31, 0.01) to Γ. At their nearest, the two edges' k-points lie 0.27 Å⁻¹ apart. The least direct gap is 1.12 eV, at Γ. Here k is in the reciprocal axes of the conventional cell."]}, "run_times": {"this_calculation": ["The learned potential PET-MAD, first guess at the structure, which DFT may not use (48 atoms): 13 s on 4 vCPUs (AMD EPYC).", "VASP, rev-vdW-DF2 single point, 2 runs (48 atoms): 3.5 min (9 k-points, spin-polarised, light settings) and 5.0 min (18 k-points) on 32 vCPUs (AMD EPYC).", "The learned potential PET-OMat, finite-difference Hessian to precondition DFT's relaxation (48 atoms): 18 s on 4 vCPUs (Intel Xeon).", "VASP, rev-vdW-DF2 relaxation (48 atoms, 15 k-points, 3 steps): 11 min on 32 vCPUs (AMD EPYC).", "VASP, rev-vdW-DF2 single point with band energies (48 atoms, 15 k-points, bands at 101 k-points): 21 min on 32 vCPUs (AMD EPYC).", "Together these used 22 vCPU-hours."]}}